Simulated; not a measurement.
{"series": "H in place of O in the middle of the oxide, for amorphous SiO₂ between electrodes, by the electrode", "what_changes": "the electrode", "about": "These values are gathered from the members' own records, and the series may have further members that aren't given here. A pair of members is compared in the methods that have both. The methods disagree on it if two put it in opposite orders, each by more than any stated margin, and it's otherwise too close to tell if one is within that margin. Signs are counted likewise. A percentage is null where the mean size is within the margin. Agreement between methods doesn't show that they're right.", "quantities": [{"quantity": "the formation energy at the electrode's Fermi level, with atoms from their elements, in eV", "methods_and_checks": ["Plane-wave PAW DFT, with waves that fade out about a cutoff of 510 eV and end at 561, a shifted 2×2×1 k-mesh and 0.2 eV of Gaussian smearing, extrapolated to none. The meta-GGA r²SCAN relaxed all the atoms, and so did the screened hybrid HSE06 for a defect that was put over 3.5 Å into the oxide. The other values, with the meta-GGA LAK's and the GGA PBEsol's, are single points on r²SCAN's structures. Each functional's last run had a search for lower electronic states, and a free spin unless a note says otherwise. A hybrid gives the oxide the widest gap of these, and is the least suited to the metal. Against 10 measured barriers for electrons, in stacks with stoichiometric interfaces, HSE06 was 1.34 eV off on average (42% of their size), mostly too low. That failed our check, as it did no better between like cases than predicting no change. Against 8 measured barriers for electrons, in stacks with oxidised interfaces, HSE06 was 0.80 eV off on average (25% of their size), mostly too low. That failed our check, as it did no better between like cases than predicting no change. A defect's shift of the barrier had the measured sign in 9 of 9 cases in HSE06, as a median over sites, though 7 of those medians were under 0.1 eV. No formation energy or size of a shift was checked. The members also differ in their sites' own bonding. Each stack has its own density, of 6 to 11 × 10¹³ defects per cm², and no energy is corrected to a lone defect."], "members": [{"member": "Mo(110) with 1.8 more O per nm², 9.2 Å from the electrode's outer plane at interface 1, in the amorphous SiO₂, where O148 had two Si", "note": "Its charge state is 0 in HSE06, LAK and r²SCAN. In r²SCAN the bonding also changed over 5 Å from the defect (Mo7–O154 and Mo11–O122), which is particular to this model, and the bands' shifts include that dipole. ", "HSE06": 6.42, "LAK": 6.24, "r²SCAN": 6.42}, {"member": "Ru(0001) with 1.1 more O per nm², 10.3 Å from the electrode's outer plane at interface 1, in the amorphous SiO₂, where O87 had two Si", "note": "Its charge state is +1 in HSE06 and 0 in LAK and r²SCAN. In LAK charge +1 is only 0.42 eV higher, and may well be the lower for a lone defect. In r²SCAN charge +1 is only 0.32 eV higher, and may well be the lower for a lone defect. By a continuum model that is good to about a factor of two, with a charge of +1 its periodic copies raise the formation energy by roughly 0.4 eV, against a lone defect's between the same electrodes. With a free spin HSE06 makes a false magnet of this electrode (0.32 μB on its average atom), so its values here have no spin.", "HSE06": 6.6, "LAK": 6.11, "r²SCAN": 6.28}], "agreement": {"margin": 0.05, "all methods": {"on_each_member's_sign": {"agree": 2, "disagree": 0}, "on_each_pair's_order": {"agree": 0, "disagree": 1}}, "LAK against HSE06": {"on_each_member's_sign": {"agree": 2, "disagree": 0}, "on_each_pair's_order": {"agree": 0, "disagree": 1}, "mean_difference": -0.335, "mean_absolute_difference_as_percent_of_the_mean_size": 5.1, "mean_absolute_difference_in_changes_between_members_as_percent_of_their_mean_size": 172.2}, "r²SCAN against HSE06": {"on_each_member's_sign": {"agree": 2, "disagree": 0}, "on_each_pair's_order": {"agree": 0, "disagree": 1}, "mean_difference": -0.16, "mean_absolute_difference_as_percent_of_the_mean_size": 2.5, "mean_absolute_difference_in_changes_between_members_as_percent_of_their_mean_size": 177.8}}}]}